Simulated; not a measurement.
{"formula": "CeCuF5", "space_group": "C2/c", "property": "a calculation that gave no result", "of": {"calculation": "a calculation of field gradients", "settings": {"element": "Cu", "spin_orbit": false}}, "method": {"name": "a calculation of field gradients, for the crystal as relaxed in r²SCAN", "program": "dft"}, "notes": ["The remaining notes are on the crystal's structure and ground state.", "r²SCAN leaves the 4f electron of trivalent Ce at the Fermi level, which can make an insulator a metal. A partly filled 4f shell has several states in r²SCAN, and a calculation can end in one that is up to 0.1 eV per atom above the lowest.", "Without a U, r²SCAN can turn an insulating oxide or halide with moments into a metal.", "r²SCAN can give a metal moments that are too large, or that the real one lacks, and can choose the wrong order."], "caution": "The crystal's structure or ground state is in some doubt; see the notes after the results.", "structure": {"cell": {"a": 8.993, "b": 7.146, "c": 7.555, "beta": 113.8}, "sites": [["Ce", "4e", 0, 0.437, 0.25], ["Cu", "4a", 0, 0, 0], ["F", "4e", 0, 0.1003, 0.25], ["F", "8f", 0.0152, 0.3227, 0.9628], ["F", "8f", 0.2299, 0.0395, 0.6214]], "relaxed_in": "r²SCAN", "starting_structure": "a calculated one from the Alexandria database"}, "ground_state": {"method": "r²SCAN", "program": "dft", "energy_above_hull_meV_per_atom": 65, "magnetic_order": "ferromagnetic", "kind_of_order_is_decided_in_this_method": false}, "notes_on_the_results": {"notes": ["The electrons settled in another state when they were calculated again.", "The remaining notes are on the crystal's structure and ground state.", "The magnetic order is undecided, since the lowest states are too close to rank with confidence."]}, "run_times": {"this_calculation": ["r²SCAN single point with electric field gradients, 3 runs (14 atoms, spin-polarised): from 3.4 min to 19 min (both of those: 432 k-points) on 16 vCPUs (Intel Xeon), summing to 34 min.", "r²SCAN single point with electric field gradients, with its SCF unconverged (14 atoms, 847 k-points, spin-polarised): 12 min on 16 vCPUs (Intel Xeon).", "Together these used 12 vCPU-hours."]}}